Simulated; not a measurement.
{"material": "amorphous La₅₄Ga₁₀Ti₅Te₃₁ oxide", "family": "optical oxide films and glasses", "design": {"base": "La", "second": "Ti", "second_percent": 5, "third": "Ga", "third_percent": 10, "fourth": "Te", "fourth_percent": 31}, "nominal_atomic_percent": {"Ga": 3.73, "La": 20.15, "O": 62.69, "Te": 11.57, "Ti": 1.87}, "method": "One cell of this glass, which learned potentials quenched from the melt and DFT then relaxed. One cell's values scatter about the glass's. Springs kept the hot anions from pairing. So fast a quench leaves more disorder than a real glass has, and the composition may really crystallise or unmix. VASP then calculated the cells in r²SCAN+rVV10 at one k-point, without spin. A cell counts as relaxed if no force is over 0.15 eV/Å. A learned potential proposes how the ions follow a strain or a field, and directions in which it slides are pinned. That can leave one cell's modulus a fifth too high. The moduli are Voigt's averages, an upper bound. Neighbours are counted within 1.32 times the cation's usual distance to its three nearest anions, and their means are over the cations. The mean bond length averages each kind of bond's median. The formation energy is from the elements' crystals and molecules, whose runs had their own cutoff and k-meshes, with no correction. The electrons' responses are plain r²SCAN's. The spectrum is of independent electrons on a finer mesh, with the empty bands raised by HSE06's shift. Tauc's line is fitted where α is 30,000 to 200,000 per cm, and no gap is given where it ends well below the cells' lowest transitions. The index is at 633 nm, from ε∞ in a finite field, with that spectrum's dispersion.", "check_against_measurements": {"summary": "Against measurements on dense films and bulk glasses of oxides and oxynitrides, this method's mean error, and its root-mean-square error in a change, were: density 1% low and 5% (45 cases); Young's modulus 18% low and 21% (29 cases); index 1% high and 3% (34 cases); dielectric constant κ 3% low and 37% (76 cases); Tauc gap 13% low and 23% (31 cases, and 1 with no value). Over amorphous materials of all sorts, they were 1% high and 2% for 50 bond lengths, and 1% high and 13% for 53 coordination numbers. No formation energy or thermal conductivity was compared.", "properties": {"density": {"bar": "met", "least_change_taken_as_resolved": "12%"}, "Young's modulus": {"bar": "missed, with an error in a change of 21% (23% among films), against a bar of 11% and 64% for predicting no change", "least_change_taken_as_resolved": "26%"}, "refractive index": {"bar": "missed, with an error in a change of 4.1% among films, against a bar of 3.5% and 19% for predicting no change", "least_change_taken_as_resolved": "7%"}, "dielectric constant κ": {"bar": "missed, with an error in a change of 37% (45% among films), against a bar of 15% and 90% for predicting no change", "least_change_taken_as_resolved": "57%"}, "Tauc gap": {"bar": "missed, with an error in a change of 23%, against a bar of 9% and 39% for predicting no change", "least_change_taken_as_resolved": "26%"}, "mean bond length": {"bar": "missed, with an error in a change of 2.7% among films, against a bar of 2% and 22% for predicting no change", "least_change_taken_as_resolved": "4%"}, "mean coordination number": {"bar": "missed, with an error in a change of 13% (15% among films), against a bar of 10% and 69% for predicting no change", "least_change_taken_as_resolved": "17%"}}}, "known_limit": "In the comparison with measurements, five of nine films with much La or Zr had a calculated κ of 1.6 to 1.8 times the measured one, though two of LaLuO₃ had a third too little. So a rise in κ that comes from adding either may not be real.", "atoms_in_the_cell": {"Ga": 4, "La": 20, "O": 64, "Te": 12, "Ti": 2}, "density_g_per_cm3": 5.689, "youngs_modulus_gpa": 71.585, "mean_coordination": 5.684, "mean_bond_length_angstrom": 2.311, "formation_energy_ev_per_atom": -2.698, "static_dielectric_constant": 17.145, "refractive_index": 2.055, "tauc_gap_ev": 3.688, "bulk_modulus_gpa": 58.999, "shear_modulus_gpa": 27.58, "electronic_dielectric_constant": 4.042, "hse06_gap_between_levels_at_gamma_ev": 3.493, "failures": [], "structure_from_the_learned_potential": {"cubic_cell_side_angstrom": 11.785, "positions_angstrom": {"Ga": [[2.502, 7.91, 4.736], [3.145, 1.907, 4.733], [0.757, 3.411, 0.714], [6.384, 8.348, 11.146]], "La": [[3.175, 6.198, 10.993], [0.314, 7.454, 6.97], [3.485, 5.241, 6.569], [3.136, 0.153, 1.964], [6.944, 6.276, 8.512], [9.754, 4.705, 6.91], [9.18, 1.845, 11.692], [9.18, 1.716, 4.37], [4.466, 8.963, 7.643], [0.54, 4.634, 4.25], [0.902, 8.337, 2.009], [3.358, 2.487, 10.887], [9.214, 4.692, 2.186], [3.825, 4.711, 2.903], [6.256, 2.092, 2.193], [6.215, 11.535, 5.583], [5.885, 11.748, 10.522], [6.485, 7.1, 4.942], [0.808, 10.908, 5.544], [9.185, 0.942, 7.938]], "O": [[3.315, 8.353, 9.902], [10.993, 1.532, 9.75], [11.43, 5.671, 9.237], [3.051, 8.964, 3.332], [2.831, 9.638, 0.63], [6.857, 2.35, 4.627], [8.226, 8.031, 11.489], [8.168, 4.122, 8.721], [10.723, 3.55, 0.634], [5.167, 4.654, 4.973], [9.34, 7.259, 7.912], [8.48, 6.714, 3.434], [5.285, 11.205, 2.753], [2.452, 6.117, 4.415], [5.347, 6.818, 6.994], [2.502, 10.969, 7.385], [10.74, 9.447, 6.697], [8.37, 11.138, 6.461], [10.869, 11.73, 3.962], [10.157, 3.862, 4.051], [10.307, 8.713, 1.462], [5.236, 11.216, 7.875], [4.066, 2.193, 3.139], [11.612, 0.375, 7.367], [0.416, 8.281, 9.086], [4.622, 1.668, 9.12], [10.303, 0.009, 1.027], [6.228, 8.364, 9.339], [0.837, 7.358, 11.542], [2.56, 5.117, 8.823], [5.559, 5.154, 10.092], [11.183, 6.5, 2.828], [4.412, 4.406, 0.475], [1.539, 4.195, 2.178], [2.033, 0.543, 4.166], [7.328, 0.268, 0.884], [10.572, 9.497, 10.621], [7.643, 5.013, 5.964], [7.019, 2.065, 7.211], [0.876, 10.789, 2.055], [4.635, 1.154, 0.407], [9.818, 2.545, 6.498], [8.641, 2.461, 2.194], [6.052, 9.934, 0.197], [6.964, 3.125, 11.686], [0.637, 4.94, 6.944], [5.606, 9.322, 5.618], [3.451, 11.186, 10.128], [2.68, 7.75, 6.574], [2.018, 1.657, 8.766], [0.775, 8.633, 4.701], [2.481, 3.535, 5.14], [10.608, 6.437, 5.389], [5.235, 7.189, 0.244], [7.924, 0.932, 9.883], [5.522, 4.076, 7.563], [6.417, 4.488, 2.19], [2.949, 6.982, 1.512], [4.14, 1.238, 6.172], [1.637, 1.709, 0.554], [5.022, 6.922, 3.169], [8.426, 8.387, 5.572], [7.698, 11.705, 3.552], [1.518, 4.237, 10.95]], "Te": [[8.952, 9.146, 7.219], [6.531, 2.983, 8.843], [11.133, 7.442, 10.354], [11.603, 0.528, 2.291], [4.366, 8.217, 1.951], [9.271, 9.592, 0.209], [2.297, 9.776, 10.598], [0.87, 4.249, 8.871], [6.977, 10.646, 2.118], [0.6, 0.437, 9.075], [10.041, 7.613, 3.988], [6.31, 4.907, 0.212]], "Ti": [[3.753, 0.506, 7.82], [6.433, 3.663, 5.821]]}}, "structure_relaxed_by_dft": {"cubic_cell_side_angstrom": 11.855, "positions_angstrom": {"Ga": [[2.561, 7.993, 4.786], [3.161, 1.914, 4.676], [0.719, 3.469, 0.786], [6.474, 8.359, 11.183]], "La": [[3.18, 6.242, 11.006], [0.48, 7.504, 7.102], [3.513, 5.173, 6.677], [3.098, 0.248, 1.844], [6.915, 6.211, 8.47], [9.776, 4.503, 6.745], [9.151, 1.908, 11.797], [9.156, 1.553, 4.417], [4.603, 9.007, 7.673], [0.565, 4.649, 4.346], [0.984, 8.474, 2.027], [3.314, 2.666, 10.811], [9.193, 4.684, 2.366], [3.806, 4.781, 2.935], [6.268, 2.15, 2.174], [6.235, 11.503, 5.348], [5.801, 11.851, 10.509], [6.48, 7.092, 4.976], [0.789, 11.036, 5.658], [9.163, 0.746, 7.894]], "O": [[3.232, 8.212, 9.79], [10.676, 1.352, 9.949], [0.824, 6.344, 9.387], [3.087, 8.97, 3.301], [3.034, 9.747, 0.511], [6.861, 2.364, 4.598], [8.275, 8.036, 11.731], [8.188, 4.102, 8.836], [10.731, 3.573, 0.738], [5.145, 4.683, 4.975], [9.795, 7.217, 8.436], [8.621, 6.783, 3.678], [5.243, 11.358, 2.58], [2.427, 6.172, 4.512], [5.293, 6.807, 7.036], [2.646, 11.124, 7.185], [10.624, 9.214, 6.542], [8.391, 11.668, 6.043], [10.959, 11.751, 3.935], [10.153, 3.904, 4.27], [10.419, 8.693, 1.611], [5.481, 11.282, 7.683], [4.037, 2.254, 3.053], [11.641, 0.083, 7.737], [0.2, 8.775, 9.036], [4.332, 1.507, 9.079], [10.303, 0.059, 1.087], [6.415, 8.346, 9.362], [1.008, 7.93, 11.557], [2.679, 4.52, 8.918], [5.484, 5.271, 10.167], [11.346, 6.596, 2.975], [4.456, 4.444, 0.523], [1.487, 4.208, 2.299], [2.014, 0.544, 4.179], [7.289, 0.327, 0.717], [10.511, 9.543, 10.812], [7.635, 4.969, 6.003], [7.122, 2.167, 7.228], [0.891, 10.891, 1.925], [4.519, 1.156, 0.204], [9.997, 2.342, 6.558], [8.639, 2.498, 2.231], [6.111, 10.009, 0.059], [6.963, 3.2, 11.72], [0.598, 4.971, 7.141], [5.613, 9.266, 5.484], [3.829, 10.747, 9.787], [2.76, 7.848, 6.631], [1.456, 2.075, 9.06], [0.839, 8.775, 4.788], [2.49, 3.535, 5.175], [10.759, 6.47, 5.548], [5.257, 7.273, 0.238], [7.744, 1.284, 9.737], [5.542, 4.088, 7.556], [6.528, 4.554, 2.178], [2.977, 7.059, 1.465], [4.327, 1.295, 6.011], [1.626, 1.809, 0.492], [5.052, 6.942, 3.125], [8.043, 7.962, 6.608], [7.647, 11.835, 3.326], [1.47, 4.397, 11.159]], "Te": [[9.208, 8.887, 7.71], [6.653, 2.929, 8.912], [11.381, 7.667, 10.378], [11.663, 0.518, 2.287], [4.42, 8.255, 1.928], [9.318, 9.559, 0.412], [2.436, 9.748, 10.554], [0.795, 4.413, 9.095], [6.907, 10.747, 1.928], [0.432, 0.55, 9.439], [10.239, 7.64, 4.133], [6.309, 4.979, 0.187]], "Ti": [[3.982, 0.441, 7.62], [6.395, 3.638, 5.842]]}}, "run_times": ["melt and quench on the learned potential PET-MAD-S 1.6 (with VASP's single points, to correct its pressure), 6 runs (99 to 102 atoms): 9,459 to 15,771 s each on 4 vCPUs (AMD EPYC).", "r²SCAN+rVV10 relaxation in VASP, 6 runs (99 to 102 atoms): 1,536 to 5,293 s each on 16 vCPUs (AMD EPYC, Intel Xeon).", "r²SCAN response to a field in VASP, 4 runs (99 to 102 atoms): 2,366 to 3,545 s each on 16 vCPUs (AMD EPYC, Intel Xeon).", "r²SCAN+rVV10 force constants in VASP, 4 runs (99 to 102 atoms): 2,055 to 4,644 s each on 16 vCPUs (AMD EPYC, Intel Xeon).", "r²SCAN+rVV10 elastic constants in VASP, 6 runs (99 to 102 atoms): 3,564 to 9,884 s each on 16 vCPUs (AMD EPYC).", "HSE06 levels in VASP, 4 runs (99 to 102 atoms): 312 to 583 s each on 16 vCPUs (AMD EPYC, Intel Xeon).", "r²SCAN optical spectrum in VASP, 4 runs (99 to 102 atoms): 1,084 to 2,172 s each on 16 vCPUs (AMD EPYC, Intel Xeon)."]}